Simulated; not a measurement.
{"material": "amorphous SiO₂/largely crystalline HfO₂ with an oxide layer of 75% Gd and 25% Dy", "family": "dipole layers between amorphous silica and largely crystalline hafnia", "design": {"dopant": "Dy", "codopant": "Gd", "share": 75}, "added_cations_1e14_per_cm2": {"Dy": 1.81, "Gd": 5.44}, "method": "Learned potentials made this structure. NEP89 quenched the two films, and PET-MAD relaxed them, and then, with every mass set to 25 u, melted the middle of the stack at 5000 K, held it at 3200 K for 4.5 ps, cooled it to 1400 K in 9 ps and then to 100 K, and relaxed it. r²SCAN in VASP at 420 eV (PAW, Γ point, dipole correction) then relaxed it for up to 12 steps, towards 0.12 eV/Å. Atoms tagged 0 stayed where the potentials put them, and those tagged 2 moved as one body. A threshold shift is the vacuum step of a blank, which is the same stack with a layer of HfO₂, less this stack's. The learned potential is poor for open 4f shells, so it melted Y in place of Dy, and only the DFT relaxation tells the two apart. There Dy is trivalent, with its 4f electrons held in the core, so their levels are left out of the gap. The learned potential is poor for open 4f shells, so it melted Y in place of Gd, and only the DFT relaxation tells the two apart. There Gd is trivalent, with its 4f electrons held in the core, so their levels are left out of the gap. Our DFT code has no PAW file of Eu, Gd or Yb with 4f in the core, so VASP calculated these cells. The undoped ones are our DFT code's.", "check_against_measurements": "This method missed its check: for six elements, differences between mean shifts were 0.32 V off, where 0.25 was allowed and predicting no change gives 0.44. That supports a large change's direction, and not its size. The other quantities are unchecked. Measured with Dy alone, in other stacks: about −0.25 V from a 1 nm cap, of which an unknown share reached the interface (Van Elshocht et al., Journal of Vacuum Science and Technology B 27, 209, 2009). Measured with Gd alone, in other stacks: about −0.35 V from a cap of unknown dose, though +0.11 V without the gate's silicon overlayer (Caraveo-Frescas et al., Applied Physics Letters, 2012).", "limits": "There is no silicon channel, gate metal or fixed charge, and the layer was put at the interface by hand. The potentials have no explicit long-range electrostatics. PET-MAD's energies favour large dipoles more than r²SCAN's do, so it probably exaggerates differences between layers. The slab's free faces can set its gap. The melt's height is fixed by an assumed volume for each oxide, which the added thickness mostly repeats.", "note": "This is one small glass. Its step scatters from glass to glass by 0.6 to 1.2 V, depending on the layer, so only the mean of many is a prediction. A state's shares are of its weight inside VASP's PAW spheres, and another division would give other shares.", "caution": "Some of these results are doubtful; see the notes after them.", "zero_of_the_shifts": "The blank only adds HfO₂ to HfO₂, which should shift nothing, yet its vacuum step lies 0.26 ± 0.05 V from that of the stack with no layer, for an unknown cause. So the zero of these shifts is unsure by about that much, and those from the blank were mostly more negative than the measured ones.", "threshold_shift_of_all_cells_V": {"mean": -0.475, "standard_error": 0.069, "cells": 128, "mean_from_the_stack_with_no_layer": -0.21}, "r2SCAN": {"vacuum_step_hafnia_less_silica_eV": -0.943, "slab_gap_eV": 4.269, "highest_filled_state_shares": {"O": 0.9, "Si": 0.0, "Hf": 0.07, "Dy": 0.0, "Gd": 0.03}, "lowest_empty_state_shares": {"O": 0.15, "Si": 0.0, "Hf": 0.72, "Dy": 0.01, "Gd": 0.11}, "threshold_shift_V": -0.439, "largest_force_left_eV_per_angstrom": 0.084, "dopants": {"Dy": {"effective_coordination_number": 5.18, "oxygen_bond_angstrom": 2.259, "share_of_its_oxygens_on_Si": 0.73, "share_of_its_oxygens_on_Hf": 0.18}, "Gd": {"effective_coordination_number": 5.27, "oxygen_bond_angstrom": 2.275, "share_of_its_oxygens_on_Si": 0.25, "share_of_its_oxygens_on_Hf": 0.71}}, "Si_O_Si_bridges": 44, "oxygens_on_one_Si": 8, "O_O_bonds": 0}, "structure_from_the_learned_potentials": {"cell_angstrom": [10.5, 10.5, 29.0], "elements": "O O O O O O O O Si O Si O O O Si O Si O O Si O Si O O Si Si Si O O O Si O O O Si O Si O O O Si O O O O O O O O Si Si Si Si O Si O O O O Si O O Si O Si O Si O O O Si Si Hf O O Hf Hf O O O O Hf O O O O O Hf O Hf O O O O Hf O O Hf O Hf O Hf O O O O O O Hf O O O O Hf Hf Hf O Hf O O Hf O O O Hf O Hf O O O Hf Hf O O Hf O Hf O O O Hf O Hf O O O O Dy O O Gd Dy O Gd O O Gd O O O O Gd Gd Gd", "tags": "00101010110110110010100000011110010101010110100010100010111100111010101121212222121221211112112121121212221122221211212211212212212211211112121111111111111111111111", "positions_angstrom": [[5.346, 7.885, 5.364], [6.791, 5.822, 5.765], [7.195, 2.22, 10.097], [0.037, 2.566, 6.58], [5.435, 6.024, 11.231], [3.437, 4.273, 7.999], [0.085, 7.413, 11.438], [1.665, 0.792, 5.612], [3.728, 9.211, 11.089], [8.098, 1.752, 12.613], [1.586, 2.216, 6.374], [7.369, 5.267, 9.781], [0.118, 9.33, 9.639], [2.336, 8.826, 7.11], [7.988, 1.066, 9.263], [1.652, 3.403, 9.761], [7.77, 0.373, 6.212], [4.191, 5.452, 5.74], [8.749, 6.873, 14.227], [1.474, 7.513, 7.586], [6.772, 3.959, 12.18], [8.383, 5.905, 6.034], [7.542, 0.557, 7.808], [5.347, 9.317, 7.56], [9.937, 8.491, 5.824], [5.214, 8.133, 8.675], [2.143, 9.734, 5.749], [10.07, 2.92, 11.418], [4.078, 9.302, 12.678], [4.121, 8.22, 9.865], [9.735, 10.462, 10.295], [5.153, 6.782, 7.759], [8.458, 3.424, 7.899], [2.868, 1.706, 12.21], [2.932, 2.97, 8.814], [4.093, 0.137, 10.434], [5.375, 6.476, 6.162], [7.724, 7.139, 11.759], [8.534, 5.994, 7.659], [2.099, 9.029, 11.21], [9.028, 3.075, 6.401], [5.5, 1.681, 12.022], [9.916, 4.79, 9.606], [8.937, 9.77, 5.913], [1.026, 4.894, 11.877], [9.098, 7.178, 5.287], [3.725, 9.862, 5.308], [1.899, 6.135, 6.807], [9.638, 1.264, 9.294], [8.52, 4.809, 8.769], [6.798, 6.593, 10.534], [2.922, 4.879, 6.568], [5.168, 9.394, 5.932], [10.449, 7.977, 7.278], [6.908, 2.43, 11.707], [0.84, 8.941, 5.045], [6.573, 7.847, 9.536], [10.283, 0.348, 11.81], [8.106, 10.259, 10.299], [9.719, 1.781, 12.481], [6.382, 10.398, 5.499], [2.355, 1.893, 7.76], [0.95, 8.15, 10.376], [4.074, 2.567, 9.884], [5.628, 5.089, 12.568], [8.192, 1.866, 5.704], [4.109, 1.57, 11.173], [2.261, 3.598, 5.776], [1.609, 7.273, 9.18], [8.988, 4.465, 5.549], [0.438, 4.056, 10.62], [7.42, 7.247, 13.361], [3.95, 2.35, 23.53], [2.948, 0.074, 15.258], [2.661, 4.103, 23.9], [4.735, 7.528, 17.699], [1.284, 4.102, 22.43], [0.162, 9.352, 22.134], [7.942, 5.845, 21.94], [7.937, 9.347, 21.939], [2.141, 2.891, 15.333], [3.947, 9.35, 23.531], [5.799, 5.974, 18.357], [5.415, 5.851, 22.132], [5.101, 7.6, 23.951], [9.812, 2.275, 18.221], [2.688, 9.35, 21.948], [2.29, 5.044, 16.303], [1.415, 3.994, 20.331], [10.026, 5.915, 17.856], [7.07, 2.243, 18.276], [7.906, 7.599, 23.892], [6.634, 0.345, 20.218], [4.302, 4.376, 13.036], [1.284, 7.603, 22.432], [0.15, 0.191, 16.605], [2.656, 0.6, 23.902], [2.821, 9.074, 19.853], [1.501, 7.586, 20.394], [3.952, 5.85, 23.528], [5.781, 8.36, 16.245], [6.536, 4.102, 22.425], [1.818, 0.635, 20.246], [10.347, 7.603, 23.955], [5.103, 4.101, 23.953], [2.658, 7.603, 23.903], [3.813, 7.301, 19.544], [6.712, 7.724, 20.322], [9.195, 9.35, 23.523], [2.692, 5.854, 21.947], [0.165, 2.352, 22.134], [5.411, 9.352, 22.135], [6.819, 4.112, 20.22], [9.197, 2.351, 23.524], [5.976, 0.415, 18.3], [3.453, 1.793, 16.537], [5.098, 0.601, 23.955], [2.719, 2.526, 19.817], [7.905, 0.603, 23.888], [10.345, 0.601, 23.952], [0.396, 0.551, 18.579], [9.14, 7.439, 19.413], [7.908, 4.104, 23.901], [7.507, 9.559, 17.958], [6.528, 0.602, 22.423], [7.939, 2.359, 21.94], [8.172, 9.187, 19.856], [0.168, 5.853, 22.139], [10.35, 4.1, 23.954], [4.322, 1.804, 18.616], [1.282, 0.602, 22.43], [9.197, 5.849, 23.526], [0.203, 4.564, 16.466], [5.3, 0.892, 16.285], [6.531, 7.602, 22.422], [4.446, 9.49, 18.524], [2.517, 5.794, 19.91], [3.941, 3.84, 16.743], [3.855, 4.228, 19.742], [2.69, 2.348, 21.948], [7.539, 6.028, 19.568], [5.412, 2.352, 22.134], [8.44, 2.681, 19.64], [8.073, 6.187, 17.416], [9.125, 4.612, 19.294], [1.042, 8.62, 14.101], [1.879, 5.533, 14.458], [1.822, 10.368, 13.236], [1.597, 5.744, 18.16], [3.189, 7.012, 16.558], [2.346, 3.725, 13.21], [0.292, 6.686, 13.39], [1.881, 1.986, 17.919], [5.168, 9.726, 14.686], [0.062, 1.858, 13.843], [7.011, 8.698, 13.969], [0.102, 2.385, 16.093], [1.587, 9.356, 18.367], [9.39, 0.334, 19.868], [10.254, 7.53, 16.646], [6.263, 6.112, 13.68], [5.472, 3.813, 18.377], [1.46, 8.809, 16.233], [8.084, 7.986, 16.212]]}, "structure_after_r2SCAN": {"cell_angstrom": [10.5, 10.5, 29.0], "elements": "O O O O O O O O Si O Si O O O Si O Si O O Si O Si O O Si Si Si O O O Si O O O Si O Si O O O Si O O O O O O O O Si Si Si Si O Si O O O O Si O O Si O Si O Si O O O Si Si Hf O O Hf Hf O O O O Hf O O O O O Hf O Hf O O O O Hf O O Hf O Hf O Hf O O O O O O Hf O O O O Hf Hf Hf O Hf O O Hf O O O Hf O Hf O O O Hf Hf O O Hf O Hf O O O Hf O Hf O O O O Dy O O Gd Dy O Gd O O Gd O O O O Gd Gd Gd", "tags": "00101010110110110010100000011110010101010110100010100010111100111010101121212222121221211112112121121212221122221211212211212212212211211112121111111111111111111111", "positions_angstrom": [[5.346, 7.885, 5.364], [6.791, 5.822, 5.765], [7.243, 2.204, 10.08], [0.037, 2.566, 6.58], [5.404, 5.96, 11.195], [3.437, 4.273, 7.999], [0.084, 7.372, 11.425], [1.665, 0.792, 5.612], [3.751, 9.114, 11.058], [8.149, 1.696, 12.566], [1.586, 2.216, 6.374], [7.309, 5.219, 9.716], [0.154, 9.268, 9.574], [2.336, 8.826, 7.11], [8.015, 1.045, 9.25], [1.653, 3.395, 9.743], [7.77, 0.373, 6.212], [4.191, 5.452, 5.74], [8.8, 6.564, 14.109], [1.474, 7.513, 7.586], [6.797, 3.907, 12.153], [8.383, 5.905, 6.034], [7.542, 0.557, 7.808], [5.347, 9.317, 7.56], [9.937, 8.491, 5.824], [5.214, 8.133, 8.675], [2.143, 9.734, 5.749], [10.202, 2.832, 11.466], [4.129, 9.125, 12.63], [4.089, 8.125, 9.823], [9.754, 10.38, 10.226], [5.153, 6.782, 7.759], [8.458, 3.424, 7.899], [2.91, 1.494, 12.147], [2.932, 2.97, 8.814], [4.211, 0.014, 10.39], [5.375, 6.476, 6.162], [7.739, 7.009, 11.693], [8.534, 5.994, 7.659], [2.115, 8.994, 11.179], [9.028, 3.075, 6.401], [5.543, 1.615, 11.968], [9.878, 4.749, 9.655], [8.937, 9.77, 5.913], [1.072, 4.867, 11.836], [9.098, 7.178, 5.287], [3.725, 9.862, 5.308], [1.899, 6.135, 6.807], [9.667, 1.225, 9.27], [8.52, 4.809, 8.769], [6.76, 6.535, 10.49], [2.922, 4.879, 6.568], [5.168, 9.394, 5.932], [10.449, 7.977, 7.278], [6.943, 2.38, 11.686], [0.84, 8.941, 5.045], [6.565, 7.837, 9.543], [10.295, 0.228, 11.737], [8.123, 10.204, 10.239], [9.767, 1.639, 12.441], [6.382, 10.398, 5.499], [2.355, 1.893, 7.76], [0.963, 8.102, 10.368], [4.062, 2.491, 9.865], [5.609, 5.001, 12.516], [8.192, 1.866, 5.704], [4.162, 1.449, 11.118], [2.261, 3.598, 5.776], [1.614, 7.223, 9.168], [8.988, 4.465, 5.549], [0.446, 4.019, 10.614], [7.488, 7.066, 13.296], [4.037, 1.791, 23.406], [2.977, -0.227, 15.215], [2.748, 3.544, 23.776], [4.859, 7.041, 17.633], [1.372, 3.543, 22.306], [0.25, 8.794, 22.009], [8.03, 5.286, 21.815], [8.024, 8.788, 21.814], [2.22, 2.54, 15.238], [4.034, 8.791, 23.406], [5.926, 5.485, 18.263], [5.503, 5.292, 22.008], [5.188, 7.041, 23.827], [9.924, 1.771, 18.225], [2.776, 8.792, 21.823], [2.343, 4.628, 16.238], [1.516, 3.456, 20.212], [10.112, 5.462, 17.765], [7.175, 1.687, 18.228], [7.994, 7.04, 23.767], [6.682, -0.206, 20.133], [4.293, 4.245, 12.948], [1.371, 7.044, 22.307], [0.182, -0.318, 16.552], [2.743, 0.042, 23.777], [2.882, 8.521, 19.753], [1.596, 7.023, 20.282], [4.04, 5.291, 23.404], [5.837, 7.922, 16.163], [6.623, 3.543, 22.301], [1.896, 0.109, 20.139], [10.435, 7.044, 23.831], [5.19, 3.542, 23.828], [2.746, 7.044, 23.779], [3.898, 6.768, 19.432], [6.798, 7.188, 20.213], [9.283, 8.791, 23.398], [2.78, 5.295, 21.822], [0.252, 1.794, 22.01], [5.499, 8.794, 22.011], [6.931, 3.589, 20.12], [9.284, 1.792, 23.399], [6.023, -0.082, 18.235], [3.521, 1.4, 16.455], [5.186, 0.043, 23.83], [2.806, 1.994, 19.718], [7.993, 0.044, 23.763], [10.433, 0.042, 23.827], [0.47, 0.028, 18.512], [9.21, 6.957, 19.287], [7.996, 3.545, 23.776], [7.551, 9.083, 17.883], [6.616, 0.043, 22.298], [8.026, 1.8, 21.815], [8.227, 8.676, 19.76], [0.255, 5.294, 22.014], [10.437, 3.541, 23.829], [4.391, 1.3, 18.52], [1.369, 0.043, 22.305], [9.284, 5.29, 23.401], [0.27, 4.111, 16.41], [5.376, 0.501, 16.227], [6.618, 7.043, 22.297], [4.509, 8.984, 18.446], [2.636, 5.248, 19.802], [3.989, 3.43, 16.677], [3.953, 3.685, 19.64], [2.778, 1.789, 21.824], [7.64, 5.515, 19.461], [5.5, 1.794, 22.01], [8.522, 2.192, 19.574], [8.182, 5.726, 17.292], [9.206, 4.117, 19.159], [1.134, 8.386, 14.003], [1.872, 5.262, 14.456], [1.834, 10.205, 13.244], [1.676, 5.27, 18.081], [3.314, 6.526, 16.523], [2.331, 3.509, 13.133], [0.348, 6.492, 13.334], [1.955, 1.48, 17.802], [5.249, 9.368, 14.647], [0.128, 1.583, 13.795], [7.182, 8.52, 13.942], [0.172, 1.941, 16.069], [1.632, 8.831, 18.306], [9.479, -0.242, 19.784], [10.394, 7.037, 16.503], [6.248, 6.023, 13.628], [5.591, 3.315, 18.235], [1.611, 8.345, 16.152], [8.204, 7.608, 16.169]]}, "notes_on_the_results": {"known_limit": "Where our DFT code holds a lanthanide's 4f shell in the core, it uses pslibrary's PAW files with an added f projector. That projector was set by agreement with VASP, so a repeat in VASP isn't wholly independent. "}, "run_times": ["melt and quench of 2 cells with the learned potential PET-MAD, 64 runs (164 atoms): 1,963 to 4,196 s each on 4 vCPUs (AMD EPYC, Intel Xeon).", "r²SCAN relaxation in VASP, 128 runs (164 atoms): 984 to 3,728 s each on 16 vCPUs (AMD EPYC, Intel Xeon).", "HSE06 single point in VASP, 4 runs (164 atoms): 1,331 to 1,927 s each on 16 vCPUs (AMD EPYC, Intel Xeon)."]}